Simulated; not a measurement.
{"material": "amorphous Ge₆Te₇₇S₁₇", "family": "selector and phase-change alloys", "design": {"base": "Te", "second": "Ge", "second_percent": 6, "third": "S", "third_percent": 17, "fourth": null, "fourth_percent": 0}, "nominal_atomic_percent": {"Ge": 6.0, "S": 17.0, "Te": 77.0}, "method": "One cell of this glass, which learned potentials quenched from the melt and DFT then relaxed. One cell's values scatter about the glass's. The melts were cooled under a load, which was chosen to bring six trial glasses near their measured densities. So fast a quench leaves more disorder than a real glass has, and the composition may really crystallise or unmix. VASP then calculated the cells in r²SCAN+rVV10 at one k-point, without spin. A cell counts as relaxed if no force is over 0.15 eV/Å. A learned potential proposes how the ions follow a strain or a field, and directions in which it slides are pinned. That can leave one cell's modulus a fifth too high. The moduli are Voigt's averages, an upper bound. Neighbours are counted within 0.4 Å of the sum of their covalent radii but not across four-membered rings, and their means are over the atoms. The mean bond length averages each kind of bond's median. The formation energy is from the elements' crystals and molecules, whose runs had their own cutoff and k-meshes, with no correction. The electrons' responses are plain r²SCAN's. The spectrum is of independent electrons on a finer mesh, with the empty bands raised by HSE06's shift. Tauc's line is fitted where α is 100,000 to 400,000 per cm. The index is at 1550 nm, from that spectrum alone. The index leaves out the defects' absorption, below the Tauc gap or under 0.25 eV in r²SCAN. A nearly gapless cell's index can be a fifth from the others'.", "check_against_measurements": {"summary": "Against measurements on chalcogenide films and glasses, this method's mean error, and its root-mean-square error in a change, were: density 3% low and 4% (32 cases, and 1 with no value); Young's modulus 14% low and 20% (32 cases); index 7% high and 11% (18 cases); dielectric constant κ 4% high and 24% (8 cases, and 2 with no value); Tauc gap 22% low and 29% (27 cases). Over amorphous materials of all sorts, they were 1% high and 2% for 50 bond lengths, and 1% high and 13% for 53 coordination numbers. Between like materials the Tauc gap did no better than predicting no change. There were too few cases to judge dielectric constant κ. No formation energy or thermal conductivity was compared.", "properties": {"density": {"bar": "met", "least_change_taken_as_resolved": "10%"}, "Young's modulus": {"bar": "missed, with an error in a change of 20%, against a bar of 13% and 44% for predicting no change", "least_change_taken_as_resolved": "22%"}, "refractive index": {"bar": "missed, with an error in a change of 11%, against a bar of 3.5% and 22% for predicting no change", "least_change_taken_as_resolved": "13%"}, "mean bond length": {"bar": "missed, with an error in a change of 2.7% among films, against a bar of 2% and 22% for predicting no change", "least_change_taken_as_resolved": "4%"}, "mean coordination number": {"bar": "missed, with an error in a change of 13% (15% among films), against a bar of 10% and 69% for predicting no change", "least_change_taken_as_resolved": "17%"}}, "failed": {"Tauc gap, between like materials": "an error in a change of 29%, against a bar of 9% and 24% for predicting no change"}}, "atoms_in_the_cell": {"Ge": 6, "S": 17, "Te": 77}, "density_g_per_cm3": 5.122, "youngs_modulus_gpa": 17.625, "mean_coordination": 2.38, "mean_bond_length_angstrom": 2.699, "formation_energy_ev_per_atom": 0.062, "bulk_modulus_gpa": 15.6, "shear_modulus_gpa": 6.718, "failures": [], "structure_from_the_learned_potential": {"cubic_cell_side_angstrom": 14.935, "positions_angstrom": {"Ge": [[0.235, 3.715, 9.689], [4.554, 13.307, 14.402], [1.705, 4.912, 11.911], [4.592, 4.142, 13.638], [7.896, 12.82, 13.512], [4.667, 1.212, 13.668]], "S": [[5.994, 11.7, 13.869], [9.357, 11.396, 12.668], [3.756, 14.435, 12.589], [6.097, 2.671, 12.801], [1.272, 5.731, 9.847], [10.382, 8.052, 0.724], [3.898, 5.378, 11.956], [7.462, 14.448, 12.049], [4.519, 8.851, 10.689], [2.955, 12.524, 0.704], [0.653, 5.836, 13.595], [10.964, 3.03, 13.804], [13.031, 4.183, 9.993], [1.187, 2.772, 11.48], [3.085, 2.631, 14.351], [5.326, 5.357, 0.366], [5.656, 0.11, 0.396]], "Te": [[8.601, 10.585, 1.757], [10.718, 0.446, 3.496], [9.719, 0.162, 11.232], [12.494, 7.768, 14.462], [12.468, 13.396, 6.26], [7.437, 12.197, 8.947], [13.667, 1.252, 1.481], [1.26, 8.221, 2.398], [7.089, 3.317, 9.327], [13.478, 10.014, 11.562], [7.633, 9.667, 7.332], [9.259, 5.838, 0.81], [3.97, 6.273, 3.817], [2.556, 4.681, 5.648], [12.843, 10.633, 14.426], [3.473, 13.269, 5.636], [12.747, 0.929, 10.301], [14.56, 2.136, 4.097], [3.205, 12.099, 8.951], [6.969, 8.368, 13.729], [10.512, 4.473, 11.787], [0.002, 13.628, 13.241], [7.775, 6.8, 6.29], [0.088, 12.387, 2.805], [13.43, 8.021, 2.652], [4.414, 9.641, 1.575], [0.306, 13.396, 5.791], [6.819, 8.551, 2.448], [1.193, 14.01, 8.664], [13.374, 8.472, 5.57], [10.25, 12.674, 9.317], [11.132, 13.24, 13.19], [8.26, 5.729, 13.016], [3.88, 8.533, 13.998], [12.431, 12.482, 2.084], [7.146, 12.643, 2.875], [2.688, 2.18, 4.207], [13.875, 9.729, 8.464], [3.083, 1.345, 8.269], [10.204, 8.869, 10.925], [8.345, 3.081, 6.805], [10.096, 6.525, 4.856], [9.624, 0.693, 7.574], [10.467, 6.624, 9.318], [14.227, 4.859, 3.385], [12.371, 1.404, 7.476], [14.821, 3.758, 14.918], [8.168, 2.775, 0.987], [6.513, 5.25, 4.089], [11.258, 4.442, 6.388], [12.983, 0.676, 13.462], [11.584, 10.876, 5.258], [9.385, 13.831, 0.473], [4.866, 8.79, 6.965], [9.633, 2.988, 3.353], [5.579, 3.398, 1.941], [8.783, 13.799, 4.815], [5.613, 1.58, 4.586], [7.288, 6.168, 10.107], [12.146, 4.502, 0.439], [7.043, 9.037, 11.038], [0.55, 2.555, 7.419], [1.171, 9.475, 14.498], [6.579, 14.322, 7.274], [1.283, 10.48, 11.85], [13.211, 12.931, 10.678], [5.058, 14.632, 9.594], [10.686, 10.09, 7.886], [4.512, 6.96, 9.108], [4.022, 10.721, 4.686], [1.747, 9.581, 8.194], [13.3, 6.67, 9.445], [4.199, 14.505, 3.22], [4.723, 3.958, 7.586], [1.418, 9.421, 5.176], [1.098, 14.541, 0.943], [13.922, 5.536, 6.138]]}}, "structure_relaxed_by_dft": {"cubic_cell_side_angstrom": 15.188, "positions_angstrom": {"Ge": [[0.287, 3.85, 9.858], [4.493, 13.602, 14.533], [1.957, 4.903, 12.02], [4.762, 4.265, 13.885], [7.862, 13.11, 13.703], [4.735, 1.307, 13.922]], "S": [[5.963, 11.989, 14.058], [9.381, 11.726, 12.837], [3.83, 14.849, 12.741], [6.282, 2.727, 13.185], [1.447, 5.794, 9.997], [10.761, 8.513, 0.157], [4.161, 5.347, 12.05], [7.44, 14.733, 12.225], [4.715, 8.943, 10.86], [2.837, 12.702, 0.41], [1.017, 5.774, 13.828], [11.103, 3.146, 14.192], [13.421, 4.461, 10.534], [1.305, 2.806, 11.571], [3.189, 2.793, 14.554], [5.439, 5.471, 0.414], [5.557, 0.104, 0.429]], "Te": [[8.677, 10.677, 1.654], [10.784, 0.286, 3.488], [9.741, 0.232, 11.539], [13.334, 8.402, 14.74], [12.827, 13.637, 6.334], [7.487, 12.37, 8.869], [13.941, 1.302, 1.57], [0.795, 8.124, 2.739], [7.243, 3.4, 9.417], [13.891, 10.423, 11.701], [7.788, 9.841, 7.127], [9.668, 6.42, 0.513], [3.953, 6.272, 4.143], [2.56, 4.486, 5.836], [13.257, 11.342, 14.688], [3.623, 13.338, 5.688], [12.784, 1.121, 10.706], [14.884, 2.043, 4.297], [3.333, 12.482, 9.291], [7.097, 8.656, 13.814], [10.484, 4.199, 12.074], [14.929, 13.98, 13.469], [7.925, 6.951, 6.316], [0.25, 12.682, 2.753], [13.239, 8.046, 2.39], [4.506, 9.647, 1.511], [0.451, 13.653, 5.984], [6.919, 8.695, 2.462], [1.214, 14.175, 8.74], [13.084, 8.201, 5.606], [10.26, 12.716, 9.285], [11.062, 13.6, 13.388], [8.47, 5.849, 13.196], [4.289, 8.668, 14.034], [12.814, 12.464, 2.095], [7.295, 12.788, 2.817], [2.732, 2.057, 4.261], [14.76, 10.249, 8.423], [3.209, 1.447, 8.314], [10.353, 8.901, 11.138], [8.509, 2.952, 6.933], [10.179, 6.18, 4.95], [9.712, 0.53, 7.745], [10.63, 6.71, 9.381], [14.368, 4.7, 3.702], [12.425, 1.397, 7.907], [15.165, 3.867, 15.079], [8.341, 3.034, 1.051], [6.535, 5.388, 4.116], [11.328, 4.22, 6.759], [13.012, 0.773, 13.903], [11.848, 11.15, 5.469], [9.323, 14.09, 0.461], [5.054, 9.324, 6.859], [9.783, 2.878, 3.395], [5.694, 3.473, 1.94], [8.91, 13.862, 4.77], [5.706, 1.497, 4.5], [7.414, 6.268, 10.175], [12.543, 4.764, 0.196], [7.435, 9.219, 11.043], [0.315, 2.597, 7.612], [1.154, 9.128, 15.104], [6.718, 14.614, 7.277], [1.33, 10.441, 12.534], [13.404, 13.37, 10.962], [5.344, 0.166, 9.564], [11.092, 10.305, 8.081], [4.843, 7.188, 9.233], [3.886, 10.769, 4.68], [2.068, 9.912, 9.417], [13.442, 6.732, 9.595], [4.303, 14.602, 3.279], [4.802, 3.906, 7.678], [0.444, 9.322, 5.661], [1.033, 14.77, 0.957], [14.036, 5.541, 6.414]]}}, "run_times": ["melt and quench on a learned NEP in LAMMPS, and an anneal on PET-MAD-S 1.6, 6 runs (100 atoms): 640 to 711 s each on 4 vCPUs (Intel Xeon).", "r²SCAN+rVV10 relaxation in VASP, 6 runs (100 atoms): 978 to 3,726 s each on 16 vCPUs (AMD EPYC, Intel Xeon).", "r²SCAN response to a field in VASP, with no result, 3 runs: 71 to 133 s each on 16 vCPUs (AMD EPYC, Intel Xeon).", "r²SCAN+rVV10 elastic constants in VASP, with no result: 313 s on 16 vCPUs (Intel Xeon).", "HSE06 levels in VASP, 4 runs (100 atoms): 212 to 279 s each on 16 vCPUs (AMD EPYC, Intel Xeon).", "r²SCAN optical spectrum in VASP, 4 runs (100 atoms): 581 to 889 s each on 16 vCPUs (AMD EPYC, Intel Xeon).", "r²SCAN+rVV10 elastic constants in VASP, 5 runs (100 atoms): 1,468 to 3,321 s each on 16 vCPUs (AMD EPYC, Intel Xeon).", "r²SCAN response to a field in VASP (100 atoms): 9,027 s on 16 vCPUs (AMD EPYC)."]}